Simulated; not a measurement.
{"formula": "KCoPO4·H2O", "space_group": "Pc", "property": "effective masses", "method": {"name": "r²SCAN+U without spin–orbit coupling or phonons, as the bare bands' conductivity masses, averaged over each edge's carriers at 300 K", "program": "The DFT code and BoltzTraP2 26.3.1"}, "notes": ["A carrier's mass is the harmonic mean over directions.", "The distance to the next band is the least at one k-point, among the states within 0.1 eV of the edge.", "The moments are held in their order, which a real crystal may have lost at 300 K. Another order, even of nearly the same energy, can halve or double a heavy mass.", "Values are capped at 50 mₑ. A heavier mass is only rough, and the interpolation's noise can make it far too light.", "These masses can depend strongly on the U, and with the same U two codes differed by a quarter in one of our tests. Real carriers in such a crystal may hop as small polarons, which are left out.", "The remaining notes are on the crystal's structure and ground state.", "In our tests on oxides, the gap in r²SCAN with a U missed measured ones by 0.5 eV on average, and was about as often too wide as too narrow.", "r²SCAN+U can choose the wrong magnetic order, or give one to a crystal that really has none."], "caution": "Some of these results are doubtful; see the notes after them.", "structure": {"cell": {"a": 4.786, "b": 8.251, "c": 7.184, "beta": 128.95}, "sites": [["K", "2a", 0, 0.0443, 0], ["Co", "2a", 0.1202, 0.4853, 0.9952], ["H", "2a", 0.476, 0.3097, 0.8903], ["H", "2a", 0.6522, 0.2933, 0.1632], ["P", "2a", 0.5607, 0.2859, 0.5001], ["O", "2a", 0.215, 0.377, 0.2862], ["O", "2a", 0.4248, 0.2868, 1], ["O", "2a", 0.4915, 0.1062, 0.4958], ["O", "2a", 0.6452, 0.3695, 0.7266], ["O", "2a", 0.8676, 0.3127, 0.4892]], "relaxed_in": "r²SCAN+U (U = 2.3 eV on Co)", "starting_structure": "a calculated one from the Materials Project"}, "values": {"electron_mass_mₑ": "over 50", "electron_masses_by_direction_mₑ": {"along c": "over 50", "normal to the bc plane": "over 50", "along b": "over 50"}, "electron_density_of_states_mass_mₑ": 38, "effective_density_of_conduction_states_at_300_K_per_cm3": 5.9e+21, "distance_to_the_next_conduction_band_of_its_spin_eV": 0.0, "hole_mass_mₑ": 7.7, "hole_masses_by_direction_mₑ": {"at 15° from c": 3.7, "at 15° from the normal to the bc plane": 9.0, "along b": "over 50"}, "hole_density_of_states_mass_mₑ": 7.1, "effective_density_of_valence_states_at_300_K_per_cm3": 4.7e+20, "distance_to_the_next_valence_band_of_its_spin_eV": 0.04}, "ground_state": {"method": "r²SCAN+U", "program": "dft", "energy_above_hull_meV_per_atom": 1, "magnetic_order": "antiferromagnetic"}, "notes_on_the_results": {"notes": ["Electrons: 260 mₑ along c, 510 normal to the bc plane and 6900 along b, with a harmonic mean of 510. Their density-of-states mass, with all bands and valleys, is 38.0 mₑ. At the edge's own wavevector, the next band of its spin lies 0.02 eV higher. Among the states within 0.1 eV of the edge, that vertical distance falls to zero.", "Holes: 3.70 mₑ at 15° from c, 9.02 at 15° from the normal to the bc plane and 120 along b, with a harmonic mean of 7.71. Their density-of-states mass, with all bands and valleys, is 7.06 mₑ. At the edge's own wavevector, the next band of its spin lies 0.16 eV lower. Among the states within 0.1 eV of the edge, that vertical distance falls to about 0.04 eV.", "The magnetic cell is twice as large as the crystal's primitive cell. That folds the bands, so the next band can be the same one, brought from another wavevector.", "The remaining notes are on the crystal's structure and ground state.", "The crystal's relaxation began in space group Pm with 20 atoms in the primitive cell, and didn't keep that symmetry."], "on_the_method": {"known_error": "We have no test on magnets or on bands as narrow as its electrons' and holes', whose masses depend strongly on the functional and the U, and whose real carriers often hop as small polarons."}}, "run_times": {"this_property": ["r²SCAN+U single point with band energies, 5 runs (40 atoms, 96 k-points, spin-polarised): from 1.8 min (bands at 1 k-point) to 7.2 min (bands at 320 k-points) on 16 vCPUs (AMD EPYC), summing to 23 min.", "BoltzTraP2, band interpolation and Boltzmann transport (40 atoms, 14 bands, 343 irreducible k-points): 5 s on 4 vCPUs (Intel Xeon).", "Together these used 6.1 vCPU-hours."]}}